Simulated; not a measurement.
{"formula": "ZnIn2Se2S2", "space_group": "P1", "property": "electric field gradients and quadrupole couplings", "method": {"name": "r²SCAN+rVV10", "program": "dft", "known_error": "In our tests on 74 crystals, 83 quadrupole couplings of various elements lay typically 10% from the measured ones, and within 25% four times in five, though small ones can be far off."}, "notes": ["The gradients are for atoms at rest. Vzz is the tensor's principal value of largest size. A coupling is the size of eQVzz/h, for the isotope's tabulated quadrupole moment Q (Stone, IAEA, INDC(NDS)-0833, 2021). A site's number counts its element's sites in the structure's order.", "Spin–orbit coupling is left out, which can move the gradients at and beside In. In our tests it moved some heavy elements' by next to nothing, and Bi's in Bi₂Se₃ by over half.", "The remaining notes are on the crystal's structure and ground state.", "The gap in r²SCAN+rVV10 is typically 20 to 30% too narrow, by our tests."], "values": {"sites": {"Zn": {"Vzz_1e21_V_per_m2": -0.94, "asymmetry": 0.64, "isotope": "67Zn", "quadrupole_coupling_size_MHz": 2.76, "highest_NQR_line_MHz": 0.776}, "In1": {"Vzz_1e21_V_per_m2": 0.84, "asymmetry": 0.74, "Vzz_axis": "at 69° to its shortest bond (to S)", "isotope": "115In", "quadrupole_coupling_size_MHz": 15.6, "highest_NQR_line_MHz": 2.48}, "In2": {"Vzz_1e21_V_per_m2": -0.86, "asymmetry": 0.34, "Vzz_axis": "at 31° to its shortest bond (to S)", "isotope": "115In", "quadrupole_coupling_size_MHz": 16.0, "highest_NQR_line_MHz": 2.64}, "Se1": {"Vzz_1e21_V_per_m2": -17.6, "asymmetry": 0.36}, "Se2": {"Vzz_1e21_V_per_m2": -17.1, "asymmetry": 0.34}, "S1": {"Vzz_1e21_V_per_m2": -8.95, "asymmetry": 0.39, "isotope": "33S", "quadrupole_coupling_size_MHz": 15.0, "highest_NQR_line_MHz": 7.7}, "S2": {"Vzz_1e21_V_per_m2": -8.71, "asymmetry": 0.36, "isotope": "33S", "quadrupole_coupling_size_MHz": 14.6, "highest_NQR_line_MHz": 7.47}}}, "structure": {"cell": {"a": 5.554, "b": 5.603, "c": 6.878, "alpha": 113.34, "beta": 113.83, "gamma": 89.97}, "sites": [["Zn", "1a", 0, 0, 0], ["In", "1a", 0.5019, 0.4864, 0.0034], ["In", "1a", 0.7421, 0.2404, 0.5018], ["Se", "1a", 0.1322, 0.6447, 0.7328], ["Se", "1a", 0.9236, 0.8591, 0.2698], ["S", "1a", 0.3499, 0.3689, 0.2528], ["S", "1a", 0.6189, 0.0925, 0.7507]], "relaxed_in": "r²SCAN+rVV10", "starting_structure": "a calculated one from the Open Quantum Materials Database"}, "ground_state": {"method": "r²SCAN+rVV10", "program": "dft", "energy_above_hull_meV_per_atom": 18, "magnetic_order": "none"}, "notes_on_the_results": {"notes": ["By Löwdin's projections, In1's p orbital along the axis of Vzz holds 0.50 electrons, and the two across it 0.53 each on average; In2's p orbital along the axis of Vzz holds 0.52 electrons, and the two across it 0.52 each on average. These counts move charge from anions to cations, so they compare only between sites with like neighbours, and to about 0.03 electron. In our tests an imbalance of under 0.2 electron followed the gradient poorly."]}, "run_times": {"this_property": ["r²SCAN+rVV10 single point with electric field gradients (7 atoms, 294 k-points): 17 s on 16 vCPUs (AMD EPYC).", "r²SCAN+rVV10 single point (7 atoms, 294 k-points): 16 s on 16 vCPUs (AMD EPYC).", "Together these used 8.8 vCPU-minutes."]}}